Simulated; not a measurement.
{"material": "Pm-3m VIr₃(110) on P-3m1 Ni₂In₃(01-11)", "family": "joints between two conductors", "design": {"substrate": "Ni2In3", "film": "VIr3", "fit": 1}, "method": "One abrupt interface between two stoichiometric slabs in vacuum, at 0 K, with the film strained to the substrate. Indices are on the axes of each space group's standard setting. Each crystal was relaxed beforehand in r²SCAN+rVV10 in VASP. The learned potential PET-MAD ranked its faces and endings, and with D3 chose the arrangement, and but for magnetic metals and some other magnets set the film's thinning and inner displacements and each slab's far face, which DFT holds as they are. r²SCAN+rVV10 in our DFT code (PAW, 480 eV, dipole correction) relaxed up to 6 Å on each side of the interface, and the same atoms of each slab alone, for up to three pairs of endings. The values are those of the pair with the highest work of separation less the cost of its two cuts, which is the potential's less what the bare slabs gain in DFT.", "check_against_measurements": {"summary": "The works were compared with published values for 30 pairs. The 6 pairs of solid elements, whose values rest on estimated surface energies, were 0.27 J/m² off (root mean square), but the 24 of a metal on a carbide, nitride or boride, mostly measured as liquid drops and then raised by 28% (the median by which the solid metals' calculated surface energies exceed their liquids' measured surface tensions), were 1.3 J/m² too high on average, and their differences hardly beat predicting none (1.15 against 1.26 J/m²). The work functions of 41 faces, nearly all of elements, were 0.31 eV off, and 0.11 eV too low on average. Works between other compounds, and the distance, are unchecked. About a fifth of the library was added after this comparison: most of its magnets, ordered alloys and semimetals, every crystal of over 24 atoms, and those with Pr, Nd or a noble gas.", "properties": {"work of separation": {"bar": "missed, with an error in a change of 1.18 J/m², against a bar of 0.45 and 1.44 for predicting no change", "least_change_taken_as_resolved": "1.45 J/m²"}, "contact potential": {"bar": "missed, with an error in a change of 0.41 eV, against a bar of 0.30 and 0.82 for predicting no change", "least_change_taken_as_resolved": "0.45 eV"}}}, "warnings": ["Nothing tests how far the two crystals would react in time, or whether this interface could be grown. Other faces, endings or oxygen contents can give very different values."], "caution": "Some of these results are doubtful; see the notes after them.", "substrate": {"formula": "Ni2In3", "space_group": "P-3m1", "lattice_lengths_A": [4.377, 4.377, 5.264], "face": "(01-11)", "cells_in_the_ending": 1, "outer_planes_before_relaxing": "In, Ni at 0.4 Å, In at 1.0 Å, Ni at 1.6 Å", "on_the_relaxed_bare_face": "each element's outermost atom lies at a depth of 0.0 Å for In and 0.4 Å for Ni", "bare_work_function_eV": 4.3}, "film": {"formula": "VIr3", "space_group": "Pm-3m", "lattice_lengths_A": [3.8, 3.8, 3.8], "face": "(110)", "cells_in_the_ending": 1, "outer_planes_before_relaxing": "Ir₂, VIr at 1.3 Å, Ir₂ at 2.7 Å", "on_the_relaxed_bare_face": "each element's outermost atom lies at a depth of 0.0 Å for Ir and 1.1 Å for V", "note": "The lattice lengths are the unstrained crystal's, and the bare levels the strained film's.", "bare_work_function_eV": 4.73}, "fit": "4 cells of VIr₃(110) on 3 of Ni₂In₃(01-11), with [1-1-1] along [1-213], in 85.2 Å² and 140 atoms; the film is strained by +4.5% and −0.2% in the plane and −0.8% along its normal", "values": {"work_of_separation_J_per_m2": 3.59, "shortest_distance_across_A": 2.44, "contact_potential_eV": 0.43}, "standard_errors": {}, "definitions": {"work_of_separation_J_per_m2": "The energy to part the interface into two relaxed slabs, with the film still strained.", "shortest_distance_across_A": "The shortest distance between an atom of the substrate and one of the film.", "contact_potential_eV": "The film's work function less the substrate's, on the bare faces that join."}, "search": ["the learned potential PET-MAD, with D3's dispersion, relaxed 32 placings of 2 pairs of endings, and has a work of separation of 3.70 J/m² for this one", "Ni₂In₃ ends, before relaxing and in one cell of its face, in In, Ni at 0.4 Å, In at 1.0 Å, Ni at 1.6 Å", "VIr₃ ends, before relaxing and in one cell of its face, in Ir₂, VIr at 1.3 Å, Ir₂ at 2.7 Å"], "other_endings": ["in the same DFT with VIr₃ ending in VIr, Ir₂ at 1.3 Å, VIr at 2.7 Å, which ranks 0.59 J/m² behind: contact potential +0.04 eV and work of separation 2.99 J/m², with a bare work function of 4.34 eV for VIr₃ and V–Ni nearest across (its joined cell's furthest atom, of In, moved 1.29 Å; less sure, for a rearranged joined cell)"], "bonding": "shortest distance across 2.44 Å (Ir–Ni, the film's atom first); contacts within 1.17 times their covalent radii and 0.7 Å of both atoms' shortest: Ir–Ni 15.3 per nm² at 2.44–2.98 Å, V–Ni 1.2 per nm² at 2.54 Å, Ir–In 29.3 per nm² at 2.59–3.20 Å, V–In 2.3 per nm² at 2.71–2.99 Å", "structure": {"cell_A": [[-2.189, 6.487, 0.0], [-10.943, -6.487, 0.0], [0.0, 0.0, 38.4]], "symbols": "In Ni In Ni In In Ni In Ni In In Ni In Ni In In Ni In Ni In In Ni In Ni In In Ni In Ni In In Ni In Ni In In Ni In Ni In In Ni In Ni In In Ni In Ni In In Ni In Ni In In Ni In Ni In V Ir Ir Ir V Ir Ir Ir V Ir Ir Ir V Ir Ir Ir V Ir Ir Ir V Ir Ir Ir V Ir Ir Ir V Ir Ir Ir V Ir Ir Ir V Ir Ir Ir V Ir Ir Ir V Ir Ir Ir V Ir Ir Ir V Ir Ir Ir V Ir Ir Ir V Ir Ir Ir V Ir Ir Ir V Ir Ir Ir V Ir Ir Ir V Ir Ir Ir", "substrate_atoms": 60, "positions_from_the_learned_potential_A": [[-4.37, 2.96, 7.12], [-6.56, 1.47, 7.6], [-4.37, 0.02, 7.75], [-2.19, -1.17, 8.55], [-6.56, 3.69, 8.95], [-6.57, 0.9, 10.12], [-4.38, -0.7, 10.48], [-4.38, 4.42, 11.03], [-6.56, 3.08, 11.65], [-4.38, 1.44, 12.0], [-4.43, -1.31, 13.12], [-4.38, 3.53, 13.42], [-6.57, 2.17, 14.11], [-4.38, 0.78, 14.65], [-2.13, -0.85, 14.86], [-4.38, 2.97, 15.99], [-6.41, 1.39, 16.61], [-8.88, 0.03, 17.02], [-4.12, 5.05, 17.41], [-5.99, 3.73, 18.48], [-10.94, -3.52, 7.12], [-2.19, 1.47, 7.6], [-10.94, -6.46, 7.75], [-10.94, -1.17, 8.55], [-2.19, 3.69, 8.95], [-2.19, 0.9, 10.12], [-2.19, 5.79, 10.48], [-10.94, -2.07, 11.03], [-2.19, 3.08, 11.65], [-10.94, -5.04, 12.0], [-2.11, 5.22, 13.1], [-10.94, -2.9, 13.57], [-2.18, 2.2, 14.04], [-10.93, -5.59, 14.77], [-11.08, -0.76, 15.18], [-11.15, -3.43, 16.4], [-2.06, 1.11, 16.31], [-4.24, -0.1, 17.13], [-11.07, -1.3, 18.15], [-2.73, 2.43, 18.24], [-6.56, -3.52, 7.12], [-8.75, -5.02, 7.6], [-8.75, 0.02, 7.75], [-6.56, -1.17, 8.55], [-8.75, -2.79, 8.95], [-10.94, 0.9, 10.12], [-8.75, -0.7, 10.48], [-6.56, -2.07, 11.03], [-8.75, -3.41, 11.65], [-8.75, 1.44, 12.0], [-8.79, -1.28, 13.19], [-6.57, -2.95, 13.61], [-8.78, -4.22, 14.22], [-8.77, 0.89, 14.65], [-6.56, -0.78, 15.16], [-6.4, -3.47, 16.41], [-8.87, -5.1, 16.67], [-10.98, -6.22, 17.68], [-6.57, -0.57, 18.2], [-8.73, -2.94, 18.14], [-11.25, -1.24, 31.21], [-9.06, -2.87, 31.28], [-2.48, 4.43, 30.22], [-11.26, -3.67, 30.22], [-9.06, -2.87, 28.78], [-11.25, -1.24, 28.78], [-11.24, -3.68, 27.48], [-2.5, 4.44, 27.48], [-11.25, -1.24, 26.14], [-9.06, -2.86, 26.14], [-2.49, 4.43, 24.8], [-11.25, -3.68, 24.8], [-9.03, -2.91, 23.48], [-11.26, -1.24, 23.51], [-11.23, -3.64, 22.13], [-2.48, 4.48, 22.14], [-11.21, -1.29, 20.72], [-9.01, -2.93, 20.88], [-2.43, 4.68, 19.5], [-11.26, -3.6, 19.46], [-2.49, 2.0, 31.21], [-0.3, 0.38, 31.28], [-4.67, 1.19, 30.22], [-2.51, -0.43, 30.22], [-0.3, 0.38, 28.78], [-2.49, 2.0, 28.78], [-2.49, -0.43, 27.48], [-4.68, 1.19, 27.48], [-2.49, 2.0, 26.14], [-0.3, 0.38, 26.14], [-4.68, 1.19, 24.8], [-2.49, -0.43, 24.8], [-0.29, 0.38, 23.45], [-2.49, 2.03, 23.48], [-2.46, -0.4, 22.15], [-4.69, 1.24, 22.11], [-2.46, 2.02, 20.91], [-0.33, 0.49, 20.83], [-4.93, 1.23, 19.45], [-2.61, -0.27, 19.51], [-4.68, -1.24, 31.21], [-4.68, 3.62, 31.28], [-6.86, -2.06, 30.22], [-6.88, 2.82, 30.22], [-4.68, 3.62, 28.78], [-4.68, -1.24, 28.78], [-6.87, 2.81, 27.48], [-6.87, -2.05, 27.48], [-4.68, -1.24, 26.14], [-4.68, 3.62, 26.14], [-6.87, -2.05, 24.8], [-6.87, 2.81, 24.8], [-4.7, 3.65, 23.43], [-4.67, -1.24, 23.47], [-6.89, 2.82, 22.06], [-6.9, -2.06, 22.22], [-4.61, -1.07, 20.85], [-4.61, 3.65, 20.86], [-6.33, -2.46, 19.72], [-7.64, 1.71, 18.86], [-9.06, 2.0, 31.21], [-6.87, 0.38, 31.28], [-9.05, -5.3, 30.22], [-9.07, -0.43, 30.22], [-6.87, 0.38, 28.78], [-9.06, 2.0, 28.78], [-9.05, -0.43, 27.48], [-9.06, -5.29, 27.48], [-9.06, 2.0, 26.14], [-6.87, 0.38, 26.14], [-9.06, -5.3, 24.8], [-9.06, -0.43, 24.8], [-6.88, 0.35, 23.44], [-9.05, 1.97, 23.49], [-9.06, -0.5, 22.19], [-9.08, -5.33, 22.15], [-9.15, 1.81, 20.88], [-6.86, 0.24, 20.88], [-11.16, 1.06, 19.46], [-9.01, -0.55, 19.57]], "relaxed_positions_A": [[-4.37, 2.96, 7.12], [-6.56, 1.47, 7.6], [-4.37, 0.02, 7.75], [-2.19, -1.17, 8.55], [-6.56, 3.69, 8.95], [-6.57, 0.9, 10.12], [-4.38, -0.7, 10.48], [-4.38, 4.42, 11.03], [-6.56, 3.08, 11.65], [-4.38, 1.44, 12.0], [-4.45, -1.3, 13.13], [-4.38, 3.54, 13.42], [-6.58, 2.2, 14.1], [-4.39, 0.81, 14.65], [-2.15, -0.83, 14.84], [-4.37, 2.99, 16.0], [-6.47, 1.41, 16.6], [-8.93, 0.15, 17.08], [-4.17, 5.13, 17.38], [-5.95, 3.75, 18.49], [-10.94, -3.52, 7.12], [-2.19, 1.47, 7.6], [-10.94, -6.46, 7.75], [-10.94, -1.17, 8.55], [-2.19, 3.69, 8.95], [-2.19, 0.9, 10.12], [-2.19, 5.79, 10.48], [-10.94, -2.07, 11.03], [-2.19, 3.08, 11.65], [-10.94, -5.04, 12.0], [-2.11, 5.23, 13.11], [-10.96, -2.89, 13.58], [-2.18, 2.2, 14.04], [-10.94, -5.57, 14.78], [-11.08, -0.73, 15.21], [-11.15, -3.42, 16.42], [-2.07, 1.12, 16.31], [-4.28, -0.06, 17.16], [-11.07, -1.28, 18.16], [-2.74, 2.44, 18.25], [-6.56, -3.52, 7.12], [-8.75, -5.02, 7.6], [-8.75, 0.02, 7.75], [-6.56, -1.17, 8.55], [-8.75, -2.79, 8.95], [-10.94, 0.9, 10.12], [-8.75, -0.7, 10.48], [-6.56, -2.07, 11.03], [-8.75, -3.41, 11.65], [-8.75, 1.44, 12.0], [-8.81, -1.27, 13.2], [-6.59, -2.93, 13.6], [-8.78, -4.2, 14.22], [-8.77, 0.95, 14.68], [-6.6, -0.75, 15.16], [-6.4, -3.4, 16.46], [-8.91, -5.03, 16.67], [-10.98, -6.22, 17.69], [-6.66, -0.7, 18.07], [-8.75, -2.91, 18.16], [-11.22, -1.26, 31.23], [-9.02, -2.89, 31.3], [-2.45, 4.41, 30.24], [-11.23, -3.69, 30.24], [-9.03, -2.89, 28.8], [-11.21, -1.26, 28.8], [-11.21, -3.7, 27.5], [-2.46, 4.42, 27.5], [-11.21, -1.26, 26.15], [-9.02, -2.88, 26.15], [-2.46, 4.41, 24.82], [-11.21, -3.7, 24.82], [-8.99, -2.92, 23.48], [-11.23, -1.26, 23.53], [-11.2, -3.66, 22.16], [-2.45, 4.46, 22.18], [-11.2, -1.28, 20.69], [-8.98, -2.95, 20.89], [-2.39, 4.68, 19.51], [-11.25, -3.6, 19.49], [-2.46, 1.98, 31.23], [-0.27, 0.36, 31.3], [-4.64, 1.17, 30.24], [-2.47, -0.45, 30.24], [-0.27, 0.36, 28.8], [-2.46, 1.98, 28.8], [-2.46, -0.45, 27.5], [-4.65, 1.17, 27.5], [-2.46, 1.98, 26.15], [-0.27, 0.36, 26.15], [-4.65, 1.17, 24.82], [-2.46, -0.45, 24.82], [-0.26, 0.38, 23.45], [-2.46, 2.0, 23.5], [-2.43, -0.42, 22.19], [-4.64, 1.24, 22.15], [-2.44, 2.02, 20.91], [-0.3, 0.47, 20.87], [-4.9, 1.2, 19.49], [-2.54, -0.29, 19.54], [-4.65, -1.26, 31.23], [-4.65, 3.6, 31.3], [-6.83, -2.08, 30.24], [-6.85, 2.79, 30.24], [-4.65, 3.6, 28.8], [-4.65, -1.26, 28.8], [-6.83, 2.79, 27.5], [-6.84, -2.07, 27.5], [-4.65, -1.26, 26.15], [-4.65, 3.6, 26.15], [-6.84, -2.07, 24.82], [-6.84, 2.79, 24.82], [-4.66, 3.66, 23.42], [-4.63, -1.28, 23.48], [-6.84, 2.77, 22.12], [-6.88, -2.09, 22.24], [-4.58, -1.05, 20.82], [-4.58, 3.64, 20.89], [-6.28, -2.47, 19.72], [-7.53, 1.7, 18.92], [-9.03, 1.98, 31.23], [-6.84, 0.36, 31.3], [-9.02, -5.32, 30.24], [-9.04, -0.45, 30.24], [-6.84, 0.36, 28.8], [-9.03, 1.98, 28.8], [-9.02, -0.45, 27.5], [-9.03, -5.31, 27.5], [-9.03, 1.98, 26.15], [-6.84, 0.36, 26.15], [-9.03, -5.32, 24.82], [-9.02, -0.45, 24.82], [-6.87, 0.34, 23.43], [-9.02, 1.94, 23.52], [-9.03, -0.52, 22.21], [-9.04, -5.33, 22.19], [-9.13, 1.83, 20.85], [-6.81, 0.18, 20.91], [-11.16, 1.04, 19.48], [-8.98, -0.54, 19.6]], "largest_force_eV_per_A": 0.026}, "notes_on_the_results": {"warnings": ["The joined cell has rearranged, moving an atom of In in Ni₂In₃ by 1.2 Å and an atom of Ir in VIr₃ by 1.4 Å, and another search could end elsewhere."]}, "run_times": ["structure search with the learned potential PET-MAD and D3 (140 atoms): 205 s on 16 vCPUs (AMD EPYC).", "r²SCAN+rVV10 relaxation of a slab in our DFT code, 5 runs (60 to 140 atoms): 85 to 1,107 s each on 16 vCPUs (Intel Xeon).", "r²SCAN+rVV10 single point of a slab in our DFT code, 2 runs (140 atoms): 507 to 526 s each on 60 vCPUs (AMD EPYC, Intel Xeon).", "r²SCAN+rVV10 single point of a slab in our DFT code, 3 runs (60 to 80 atoms): 156 to 240 s each on 16 vCPUs (Intel Xeon)."]}